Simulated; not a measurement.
{"formula": "C13H15N2O5PS", "space_group": "P-1", "property": "band gap", "method": {"name": "HSE06, without phonons or spin–orbit coupling, but for the values that name the coupling", "program": "dft", "known_error": ""}, "notes": ["HSE06's band edges were sought on its k-mesh, at points where the ground state's bands lie at or near their edges, and where its own levels pointed to a narrower gap. So a place that symmetry doesn't fix is usually taken from those bands, and is only rough.", "Coordinates of k are in the reciprocal axes of the conventional cell."], "caution": "The crystal's structure or ground state is in some doubt; see the notes after the results.", "values": {"band_gap_eV": 3.95, "gap_type": "indirect", "valence_top_at": "zone-boundary point k = (0, 0.5, 0)", "conduction_bottom_at": "near k = (−0.39, 0.17, 0.14)", "least_direct_gap_eV": 4.09, "least_direct_gap_at": "zone-boundary point k = (0, 0.5, 0)", "band_gap_with_spin_orbit_eV": 3.95}, "structure": {"cell": {"a": 7.103, "b": 7.475, "c": 15.515, "alpha": 92.91, "beta": 101.5, "gamma": 114.84}, "sites": [["C", "2i", 0.0939, 0.1018, 0.2416], ["C", "2i", 0.1243, 0.6753, 0.8708], ["C", "2i", 0.1036, 0.8219, 0.31], ["C", "2i", 0.1304, 0.0132, 0.3233], ["C", "2i", 0.1964, 0.1191, 0.4133], ["C", "2i", 0.204, 0.8096, 0.4611], ["C", "2i", 0.2728, 0.2834, 0.0156], ["C", "2i", 0.2351, 0.0051, 0.4828], ["C", "2i", 0.2431, 0.6978, 0.5251], ["C", "2i", 0.3071, 0.0898, 0.5727], ["C", "2i", 0.3129, 0.7849, 0.6134], ["C", "2i", 0.3446, 0.9805, 0.6373], ["C", "2i", 0.43, 0.8937, 0.1174], ["H", "2i", 0.0555, 0.7381, 0.2441], ["H", "2i", 0.1202, 0.5673, 0.9158], ["H", "2i", 0.1493, 0.3549, 0.3218], ["H", "2i", 0.1742, 0.8209, 0.9095], ["H", "2i", 0.1778, 0.155, 0.0441], ["H", "2i", 0.2139, 0.2584, 0.9437], ["H", "2i", 0.2372, 0.6836, 0.8309], ["H", "2i", 0.2225, 0.5486, 0.5049], ["H", "2i", 0.3338, 0.2424, 0.5898], ["H", "2i", 0.3925, 0.8669, 0.0448], ["H", "2i", 0.3467, 0.701, 0.6643], ["H", "2i", 0.4413, 0.3144, 0.0339], ["H", "2i", 0.4004, 0.0482, 0.7065], ["H", "2i", 0.4111, 1.024, 0.14], ["H", "2i", 0.4072, 0.0869, 0.8555], ["P", "2i", 0.3034, 0.5274, 0.1522], ["O", "2i", 0.0565, 0.0153, 0.1662], ["O", "2i", 0.1349, 0.7186, 0.3739], ["O", "2i", 0.251, 0.4569, 0.0482], ["O", "2i", 0.2209, 0.292, 0.4315], ["O", "2i", 0.2803, 0.7293, 0.1492], ["N", "2i", 0.0881, 0.3929, 0.1883], ["N", "2i", 0.1038, 0.2862, 0.2574], ["S", "2i", 0.4325, 0.4556, 0.7774]], "relaxed_in": "r²SCAN+rVV10", "starting_structure": "a measured one from the Crystallography Open Database"}, "ground_state": {"method": "r²SCAN+rVV10", "program": "dft", "energy_above_hull_meV_per_atom": 286, "band_gap_eV": 3.19, "magnetic_order": "none"}, "notes_on_the_results": {"notes": ["Spin–orbit coupling doesn't change the gap in r²SCAN on this structure, and so is taken not to change HSE06's.", "The remaining notes are on the crystal's structure and ground state.", "The crystal's relaxation moved far from the starting structure.", "Its volume ends 7% smaller than in the measured structure from which it began. The calculation leaves out thermal and zero-point expansion."]}, "run_times": {"this_property": ["HSE06 single point with band energies (74 atoms, 12 k-points, bands at 8 k-points): 37 s on 32 vCPUs (AMD EPYC).", "r²SCAN single point, 2 runs (74 atoms): 12 s (18 k-points) and 31 s (60 k-points) on 16 vCPUs (AMD EPYC).", "r²SCAN single point with band energies, 3 runs (74 atoms, 18 k-points): from 13 s (bands at 15 k-points) to 28 s (bands at 67 k-points) on 16 vCPUs, summing to 61 s.", "r²SCAN+SOC single point with band energies (74 atoms, 18 k-points, with a search for the band edges over many further k-points): 34 s on 16 vCPUs (AMD EPYC).", "Together these used 57 vCPU-minutes.", "Of these, the runs added for a study of the band edges with spin–orbit coupling (methods run: r²SCAN, r²SCAN+SOC) used 37 vCPU-minutes.", "A calculation may also rest on runs that weren't added for it."]}}